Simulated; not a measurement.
{"formula": "MnCr2RuO8", "space_group": "Cmmm", "property": "electric field gradients and quadrupole couplings", "method": {"name": "r²SCAN+U (U = 1.7 eV on Mn and 1 eV on Cr)", "program": "dft", "known_error": "In our tests on 74 crystals, none a known magnet or with a U, 83 quadrupole couplings lay typically 10% from the measured ones, but small ones can be far off, and in four salts with nearly degenerate d orbitals Fe's Mössbauer splittings were mostly 1.6 to 3 times too large."}, "notes": ["The gradients are for atoms at rest. Vzz is the tensor's principal value of largest size. A coupling is the size of eQVzz/h, for the isotope's tabulated quadrupole moment Q (Stone, IAEA, INDC(NDS)-0833, 2021). A site's number counts its element's sites in the structure's order.", "The gradients are those of the magnetic state, whose order, uneven filling of the orbitals or slight distortion can give a site a gradient or an asymmetry that the structure's symmetry forbids. Where it makes a site's atoms differ, the largest is given. An NQR line leaves out the hyperfine field of that order, which would split it.", "The remaining notes are on the crystal's structure and ground state.", "r²SCAN+U can choose the wrong magnetic order, or give one to a crystal that really has none."], "caution": "Some of these results are doubtful; see the notes after them.", "values": {"sites": {"Mn": {"Vzz_1e21_V_per_m2": -4.03, "asymmetry": 0.3, "Vzz_axis": "along a (towards a neighbouring O)", "isotope": "55Mn", "quadrupole_coupling_size_MHz": 32.1, "highest_NQR_line_MHz": 9.47}, "Cr": {"Vzz_1e21_V_per_m2": -4.28, "asymmetry": 0.95, "isotope": "53Cr", "quadrupole_coupling_size_MHz": 15.5, "highest_NQR_line_MHz": 8.85}, "Ru": {"Vzz_1e21_V_per_m2": -11.9, "asymmetry": 0.27, "isotope": "101Ru", "quadrupole_coupling_size_MHz": 132, "highest_NQR_line_MHz": 39.2}, "O1": {"Vzz_1e21_V_per_m2": 5.59, "asymmetry": 0.88, "isotope": "17O", "quadrupole_coupling_size_MHz": 3.46, "highest_NQR_line_MHz": 0.933}, "O2": {"Vzz_1e21_V_per_m2": 3.5, "asymmetry": 0.34, "isotope": "17O", "quadrupole_coupling_size_MHz": 2.16, "highest_NQR_line_MHz": 0.635}, "O3": {"Vzz_1e21_V_per_m2": -7.18, "asymmetry": 0.09, "isotope": "17O", "quadrupole_coupling_size_MHz": 4.44, "highest_NQR_line_MHz": 1.33}}}, "structure": {"cell": {"a": 6.279, "b": 6.354, "c": 5.885}, "sites": [["Mn", "2a", 0, 0, 0], ["Cr", "4l", 0, 0.5, 0.2451], ["Ru", "2d", 0, 0, 0.5], ["O", "4g", 0.3025, 0, 0], ["O", "4h", 0.306, 0, 0.5], ["O", "8n", 0, 0.1949, 0.2464]], "relaxed_in": "r²SCAN+U (U = 1.7 eV on Mn and 1 eV on Cr)", "starting_structure": "a calculated one from the Alexandria database"}, "ground_state": {"method": "r²SCAN+U", "program": "dft", "energy_above_hull_meV_per_atom": 17, "magnetic_order": "antiferromagnetic", "kind_of_order_is_decided_in_this_method": false}, "notes_on_the_results": {"notes": ["By Löwdin's projections, Mn's d orbitals hold 4.95 electrons, and dxy + dx²−y² − (dxz + dyz)/2 − dz² is −0.12, with z along the axis of Vzz. These counts move charge from anions to cations, so they compare only between sites with like neighbours, and to about 0.03 electron. A positive imbalance makes Vzz more positive, but uneven p orbitals, which aren't counted, often outweigh it.", "At Cr, Ru, O1, O2 and O3, a coarser mesh of k-points may change the gradient by up to a quarter, or by 0.04 × 10²¹ V/m² where it is small.", "Where the asymmetry is near 1, Vzz's sign and axis say little.", "The remaining notes are on the crystal's structure and ground state.", "The magnetic order is undecided, since the lowest states are too close to rank with confidence.", "The electrons with a U may settle in several states, and this is the lowest that a search found in this cell.", "The crystal comes out as a metal with its U, which suits insulators: a U favours moments, and an order of charges or orbitals that would open a gap can be missed.", "The ground state leaves out spin–orbit coupling, which is strong on Ru, and can change or remove the moments, and with them the order and any gap."]}, "run_times": {"this_property": ["r²SCAN+U single point with electric field gradients, 2 runs (24 atoms, spin-polarised): 72 s (392 k-points) and 97 s (784 k-points) on 16 vCPUs (AMD EPYC).", "r²SCAN+U single point (24 atoms, 392 k-points, spin-polarised): 80 s on 16 vCPUs (AMD EPYC).", "Together these used 66 vCPU-minutes."]}}